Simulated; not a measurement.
{"formula": "C13H12N2O2", "space_group": "Cc", "property": "spin–orbit splittings at the band edges", "method": {"name": "r²SCAN with spin–orbit coupling", "program": "dft", "known_error": "In our tests on 11 semiconductors with no atom heavier than tellurium, r²SCAN's split-off energies were typically 5% under the measured ones (in Carrier and Wei, arXiv:cond-mat/0403409), while its gaps are usually too narrow, and its spin splittings have had only one test against measurement (Sakano et al., arXiv:1205.3005)."}, "notes": ["The bands, and so the gap, were made self-consistent with spin–orbit coupling, with no atom moved.", "Coordinates of k are in the reciprocal axes of the conventional cell.", "The remaining notes are on the crystal's structure and ground state.", "In a crystal of molecules, the gap in r²SCAN+rVV10 was typically 35 to 45% narrower than by G₀W₀ in our tests."], "values": {"r²SCAN_gap_without_the_coupling_eV": 2.96, "r²SCAN_gap_with_the_coupling_eV": 2.96, "valence_top_at": "near k = (0, 0.33, 0)", "conduction_bottom_at": "zone-boundary point k = (0.5, 0.5, −0.5)", "valence_spin_splitting_meV": 0, "conduction_spin_splitting_meV": 0, "conduction_spin_splitting_coefficient_α_eV_Å": "under 0.05"}, "structure": {"cell": {"a": 11.477, "b": 8.603, "c": 11.386, "beta": 102.93}, "sites": [["C", "4a", 0, 0.0105, 0], ["C", "4a", 0.0127, 0.2919, 0.4187], ["C", "4a", 0.0843, 0.0958, 0.5563], ["C", "4a", 0.1296, 0.4708, 0.9498], ["C", "4a", 0.2192, 0.1071, 0.3121], ["C", "4a", 0.228, 0.2153, 0.2238], ["C", "4a", 0.317, 0.018, 0.3667], ["C", "4a", 0.3358, 0.2314, 0.1882], ["C", "4a", 0.3547, 0.2788, 0.7275], ["C", "4a", 0.4207, 0.4614, 0.8956], ["C", "4a", 0.4243, 0.0333, 0.33], ["C", "4a", 0.4271, 0.3124, 0.8508], ["C", "4a", 0.4336, 0.1401, 0.2404], ["H", "4a", 0.0168, 0.3505, 0.711], ["H", "4a", 0.1206, 0.4393, 0.0405], ["H", "4a", 0.1518, 0.0644, 0.6357], ["H", "4a", 0.1384, 0.3659, 0.8992], ["H", "4a", 0.1354, 0.0909, 0.3385], ["H", "4a", 0.1508, 0.2856, 0.1843], ["H", "4a", 0.2095, 0.4585, 0.4567], ["H", "4a", 0.1971, 0.3188, 0.6248], ["H", "4a", 0.3105, 0.0618, 0.9387], ["H", "4a", 0.3443, 0.3153, 0.1192], ["H", "4a", 0.3559, 0.4585, 0.3445], ["H", "4a", 0.4964, 0.3731, 0.535], ["O", "4a", 0.2478, 0.3461, 0.7079], ["O", "4a", 0.3913, 0.2046, 0.6522], ["N", "4a", 0.0251, 0.4431, 0.3857], ["N", "4a", 0.0893, 0.2425, 0.519]], "relaxed_in": "r²SCAN+rVV10", "starting_structure": "a measured one from the Crystallography Open Database"}, "ground_state": {"method": "r²SCAN+rVV10", "program": "dft", "energy_above_hull_meV_per_atom": 201, "magnetic_order": "none"}, "notes_on_the_results": {"notes": ["Without the coupling, neither edge is a threefold level that lies clear of the other bands, so no split-off energy is given.", "Spins at the valence edge: the band's two branches lie within 1 meV of each other. The edge is a valley away from the k-points at which time reversal makes them meet, so it has no linear coefficient.", "Spins at the conduction edge: the band's two branches lie within 1 meV of each other. Near the zone-boundary point k = (0.5, 0.5, −0.5) they have no splitting that is linear in k, or one with a coefficient under 0.05 eV Å."]}, "run_times": {"this_property": ["r²SCAN single point, 2 runs (58 atoms): 15 s (18 k-points) and 27 s (96 k-points) on 16 vCPUs (Intel Xeon).", "r²SCAN single point with band energies, 2 runs (58 atoms, 18 k-points): 53 s (bands at 56 k-points) and 60 s (bands at 23 k-points) on 16 vCPUs (Intel Xeon).", "r²SCAN+SOC single point with band energies (58 atoms, 18 k-points, with a search for the band edges over many further k-points): 2.6 min on 16 vCPUs (Intel Xeon).", "Together these used 83 vCPU-minutes."]}}